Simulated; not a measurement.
{"formula": "BaPr2MnS5", "space_group": "I4/mcm", "property": "infrared spectrum", "method": {"name": "r²SCAN, from the harmonic vibrations at Γ and the Born charges, with those charges from Berry phases, and with the electronic permittivity in PBEsol+U (U = 3.9 eV on Mn)", "program": "our DFT code", "known_error": "In our tests of r²SCAN on 200 measured infrared and Raman lines of 41 crystals, half of the frequencies were within 1.6% and nine in ten within 7%, soft ones worst, but no intensity was compared with a measurement; none of those tests used our PAW files with 4f in the core or was on a magnet."}, "notes": ["By symmetry, the optical modes are 3A1g + 2B1g + 4B2g + 6Eg, seen in Raman spectra alone; 5A2u + 8Eu, seen in infrared spectra alone; and 2A1u + 3A2g + 3B1u + B2u, seen in neither.", "Only a few kinds of bond are examined in naming a mode's motion, so it may also stretch others.", "The lines are at their harmonic, transverse frequencies. Stability away from Γ wasn't calculated. Intensities are areas, averaged over directions and for a mole of the formula as it's written. A relative one has the largest as 100, and is null where symmetry forbids the line. Brackets give the direction of the field that is absorbed. Only the main shares of the kinetic energy are given.", "The remaining notes are on the crystal's structure and ground state.", "Pr is calculated as trivalent, with its 4f electrons held in the core, so their moment and levels are left out. Its PAW file is pslibrary's, regenerated with an added f projector that was set by agreement with VASP.", "r²SCAN can choose the wrong magnetic order, or give one to a crystal that really has none."], "caution": "Some of these results are doubtful; see the notes after them.", "values": {"infrared_active_lines": 13, "strongest_line_cm-1": 129, "its_intensity_km_per_mol": 964, "total_intensity_km_per_mol": 4336, "highest_polar_longitudinal_frequency_cm-1": 403, "lines": [{"frequency_cm-1": 58, "symmetry": "A2g", "relative_intensity": null, "raman_active": false, "kinetic_energy": "Ba 92%"}, {"frequency_cm-1": 67, "symmetry": "Eg", "relative_intensity": null, "raman_active": true, "kinetic_energy": "Ba 75%, Pr 24%"}, {"frequency_cm-1": 69, "symmetry": "A2u (∥ c)", "relative_intensity": 14, "raman_active": false, "kinetic_energy": "Ba 76%"}, {"frequency_cm-1": 73, "symmetry": "Eg", "relative_intensity": null, "raman_active": true, "kinetic_energy": "Pr 49%, Mn 24%, Ba 19%"}, {"frequency_cm-1": 75, "symmetry": "Eu (⊥ c)", "relative_intensity": 2, "raman_active": false, "kinetic_energy": "Ba 74%, Pr 23%"}, {"frequency_cm-1": 77, "symmetry": "B1g", "relative_intensity": null, "raman_active": true, "kinetic_energy": "Pr 98%"}, {"frequency_cm-1": 89, "symmetry": "B1u", "relative_intensity": null, "raman_active": false, "kinetic_energy": "Pr 99%"}, {"frequency_cm-1": 90, "symmetry": "A1u", "relative_intensity": null, "raman_active": false, "kinetic_energy": "S 100%"}, {"frequency_cm-1": 97, "symmetry": "Eu (⊥ c)", "relative_intensity": 0, "raman_active": false, "kinetic_energy": "Pr 78%"}, {"frequency_cm-1": 117, "symmetry": "Eg", "relative_intensity": null, "raman_active": true, "kinetic_energy": "S 79%", "motion": "turns MnS₄ groups"}, {"frequency_cm-1": 118, "symmetry": "B2u", "relative_intensity": null, "raman_active": false, "kinetic_energy": "S 100%", "motion": "turns MnS₄ groups"}, {"frequency_cm-1": 122, "symmetry": "A2g", "relative_intensity": null, "raman_active": false, "kinetic_energy": "Pr 76%, S 18%", "motion": "stretches Pr–S"}, {"frequency_cm-1": 128, "symmetry": "A1g", "relative_intensity": null, "raman_active": true, "kinetic_energy": "Pr 99%"}, {"frequency_cm-1": 129, "symmetry": "B2g", "relative_intensity": null, "raman_active": true, "kinetic_energy": "Pr 52%, Mn 32%, S 17%"}, {"frequency_cm-1": 129, "symmetry": "Eu (⊥ c)", "relative_intensity": 100, "raman_active": false, "kinetic_energy": "S 86%", "motion": "stretches Pr–S"}, {"frequency_cm-1": 132, "symmetry": "Eu (⊥ c)", "relative_intensity": 80, "raman_active": false, "kinetic_energy": "S 60%, Pr 20%, Mn 18%", "motion": "stretches Pr–S"}, {"frequency_cm-1": 137, "symmetry": "A2u (∥ c)", "relative_intensity": 16, "raman_active": false, "kinetic_energy": "S 96%", "motion": "stretches Pr–S"}, {"frequency_cm-1": 150, "symmetry": "B1g", "relative_intensity": null, "raman_active": true, "kinetic_energy": "S 98%", "motion": "bends MnS₄ groups"}, {"frequency_cm-1": 152, "symmetry": "Eg", "relative_intensity": null, "raman_active": true, "kinetic_energy": "S 64%, Mn 22%", "motion": "shifts MnS₄ groups"}, {"frequency_cm-1": 154, "symmetry": "A2u (∥ c)", "relative_intensity": 64, "raman_active": false, "kinetic_energy": "S 75%, Pr 17%"}, {"frequency_cm-1": 157, "symmetry": "A2g", "relative_intensity": null, "raman_active": false, "kinetic_energy": "S 82%, Pr 16%", "motion": "turns MnS₄ groups"}, {"frequency_cm-1": 157, "symmetry": "B1u", "relative_intensity": null, "raman_active": false, "kinetic_energy": "S 100%", "motion": "bends MnS₄ groups"}, {"frequency_cm-1": 159, "symmetry": "Eu (⊥ c)", "relative_intensity": 0, "raman_active": false, "kinetic_energy": "Mn 40%, S 35%, Pr 24%"}, {"frequency_cm-1": 173, "symmetry": "Eg", "relative_intensity": null, "raman_active": true, "kinetic_energy": "S 67%, Mn 23%", "motion": "bends MnS₄ groups"}, {"frequency_cm-1": 193, "symmetry": "B2g", "relative_intensity": null, "raman_active": true, "kinetic_energy": "S 53%, Pr 32%", "motion": "shifts MnS₄ groups"}, {"frequency_cm-1": 200, "symmetry": "A2u (∥ c)", "relative_intensity": 2, "raman_active": false, "kinetic_energy": "Mn 54%, Pr 27%, S 17%"}, {"frequency_cm-1": 210, "symmetry": "A1g", "relative_intensity": null, "raman_active": true, "kinetic_energy": "S 100%", "motion": "bends MnS₄ groups"}, {"frequency_cm-1": 211, "symmetry": "Eu (⊥ c)", "relative_intensity": 55, "raman_active": false, "kinetic_energy": "S 95%", "motion": "stretches Pr–S"}, {"frequency_cm-1": 212, "symmetry": "A1u", "relative_intensity": null, "raman_active": false, "kinetic_energy": "S 100%", "motion": "bends MnS₄ groups"}, {"frequency_cm-1": 214, "symmetry": "B2g", "relative_intensity": null, "raman_active": true, "kinetic_energy": "S 51%, Mn 33%, Pr 15%", "motion": "bends MnS₄ groups"}, {"frequency_cm-1": 248, "symmetry": "Eu (⊥ c)", "relative_intensity": 1, "raman_active": false, "kinetic_energy": "S 98%", "motion": "stretches Pr–S"}, {"frequency_cm-1": 337, "symmetry": "Eg", "relative_intensity": null, "raman_active": true, "kinetic_energy": "S 81%, Mn 18%", "motion": "stretches Mn–S antisymmetrically"}, {"frequency_cm-1": 359, "symmetry": "B1u", "relative_intensity": null, "raman_active": false, "kinetic_energy": "S 99%", "motion": "stretches Mn–S symmetrically"}, {"frequency_cm-1": 363, "symmetry": "Eu (⊥ c)", "relative_intensity": 54, "raman_active": false, "kinetic_energy": "S 86%", "motion": "stretches Mn–S antisymmetrically"}, {"frequency_cm-1": 369, "symmetry": "A1g", "relative_intensity": null, "raman_active": true, "kinetic_energy": "S 99%", "motion": "stretches Mn–S symmetrically"}, {"frequency_cm-1": 372, "symmetry": "A2u (∥ c)", "relative_intensity": 63, "raman_active": false, "kinetic_energy": "S 75%, Mn 25%", "motion": "stretches Mn–S antisymmetrically"}, {"frequency_cm-1": 385, "symmetry": "B2g", "relative_intensity": null, "raman_active": true, "kinetic_energy": "S 79%, Mn 21%", "motion": "stretches Mn–S antisymmetrically"}]}, "structure": {"cell": {"a": 7.963, "c": 13.801}, "sites": [["Ba", "4a", 0, 0, 0.25], ["Pr", "8h", 0.1618, 0.6618, 0], ["Mn", "4b", 0, 0.5, 0.25], ["S", "4c", 0, 0, 0], ["S", "16l", 0.1508, 0.6508, 0.3659]], "relaxed_in": "r²SCAN", "starting_structure": "a measured one from the Crystallography Open Database"}, "ground_state": {"method": "r²SCAN", "program": "our DFT code", "energy_above_hull_meV_per_atom": 0, "magnetic_order_without_4f_moments": "antiferromagnetic"}, "notes_on_the_results": {"notes": ["HSE06 gave no electronic permittivity. The response to a field didn't converge with the k-points of our usual mesh, and no finer one was run. So PBEsol stood in for HSE06, with a U of 3.9 eV on Mn. In our tests PBEsol+U's value was 8 to 34% above HSE06's in seven magnets, and 81% in one with a narrow gap, so it doesn't compare well with another crystal's in HSE06.", "The second strongest line, at 132 cm⁻¹, is 80% as strong as the strongest, so a small error could make them change places.", "The Born charges, as means over directions and each element's atoms, are 2.87 for Ba, 4.14 for Pr, 1.87 for Mn and −2.60 for S. A line's dipole needn't follow from the mean Born charges, since their principal values run from 1.35 to 2.93 for Mn and from −3.29 to −1.88 for S.", "The remaining notes are on the crystal's structure and ground state.", "Without a U, the gap in r²SCAN of a compound with moments on an open d shell can be several times too narrow."]}, "run_times": {"this_property": ["Our DFT code, r²SCAN finite-difference Γ-point phonons with their ground state (18 atoms, 32 k-points, spin-polarised): 6.7 min on 16 vCPUs (AMD EPYC).", "Our DFT code, r²SCAN single point with Berry-phase polarisation (18 atoms, 4×4×4 k-mesh, spin-polarised): 37 s on 4 vCPUs (AMD EPYC).", "Our DFT code, r²SCAN single point with Berry-phase polarisation, 13 runs (18 atoms, 4×4×4 k-mesh, spin-polarised): 16 to 37 s each on 16 vCPUs (AMD EPYC), summing to 5.6 min.", "Our DFT code, HSE06 single point (18 atoms, 16 k-points, spin-polarised): 2.7 min on 16 vCPUs (AMD EPYC).", "Our DFT code, HSE06 DFPT permittivity and Born charges with their ground state (18 atoms, 16 k-points, spin-polarised): 13 min on 32 vCPUs (AMD EPYC).", "Our DFT code, PBEsol+U single point, 2 runs (18 atoms, spin-polarised): 38 s (3×3×3 k-mesh) and 60 s (5×5×5 k-mesh) on 4 vCPUs (AMD EPYC).", "Our DFT code, PBEsol+U single point with band energies, 3 runs (18 atoms, 5×5×5 k-mesh, spin-polarised): from 28 s (bands at 23 k-points) to 31 s (bands at 41 k-points) on 16 vCPUs (AMD EPYC), summing to 89 s.", "Our DFT code, PBEsol+U DFPT permittivity and Born charges with their ground state (18 atoms, 75 k-points, 144-point k-mesh for the field's response in a reduced basis, spin-polarised): 7.5 min on 16 vCPUs (AMD EPYC).", "Together these used 14 vCPU-hours."]}}